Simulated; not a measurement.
{"formula": "Sr3RhCu3", "space_group": "C2/m", "property": "relaxed structure and formation energy", "method": {"name": "r²SCAN", "program": "dft", "known_error": "On alloys and other crystals with few anions or none in our tests, it missed measured formation enthalpies by 0.05 eV per atom and volumes by 1.5% on average. Its competing phases and elements may have used any of our builds. Put on one zero, their energies agreed within 0.13 meV per atom in nine of ten, but about one magnetic run in fifty ended in another state."}, "notes": ["A learned potential took the relaxation's first steps, and DFT finished it. No distortion of lower symmetry was looked for, except any that an order of spins or orbitals brings, so the crystal may be unstable against one.", "The hull is built from a list of measured and predicted phases of these elements, in the same method. Most of those were relaxed by a learned potential and then loosely by DFT, which in a few left the potential's cell as it was.", "In our tests the cohesive energies of 22 transition metals missed by 0.4 eV per atom on average, and a compound carries its elements' errors in proportion.", "The states at the Fermi level are averaged over about 0.1 eV.", "A label such as Sr1 counts that element's sites, in the structure's order.", "The formation energy is relative to fcc Sr (ferromagnetic in r²SCAN, unlike the real metal; the moments lower that metal by about 8 meV per Sr atom), fcc Rh and fcc Cu.", "Our list of phases has no other structure of this formula, so none was compared."], "values": {"formation_energy_eV_per_atom": -0.084, "energy_above_hull_meV_per_atom": 69, "cohesive_energy_eV_per_atom": 3.3, "band_gap_eV": 0.0, "states_at_fermi_level_per_eV_per_atom": 0.39, "unenhanced_sommerfeld_coefficient_mJ_per_K2_per_mol_of_atoms": 0.92, "density_g_per_cm3": 5.28, "volume_Å3_per_atom": 25.02, "magnetic_order": "none", "dimensions_of_bonding": 3, "is_polar": false, "nearest_neighbours_Å": {"Rh–Cu": 2.48, "Cu–Cu": 2.5, "Sr–Cu": 2.95, "Sr–Rh": 3.06}, "neighbours": {"Sr1": "7 Cu (1 at 2.95, 4 at 3.32 to 3.33 and 2 at 3.76 Å), 3 Rh (2 at 3.18 and 1 at 3.30 Å) and 4 Sr (1 at 3.56, 2 at 3.87 and 1 at 3.92 Å) [1 more Rh at 3.86 Å]", "Sr2": "7 Cu at 3.07 to 3.43 Å and 6 Sr (1 at 3.92, 3 at 3.97 and 2 at 3.99 Å)", "Sr3": "2 Rh at 3.06 Å, 6 Cu at 3.08 to 3.42 Å and 6 Sr (2 at 3.87, 1 at 3.92 and 3 at 3.97 Å)", "Rh": "4 Cu (1 at 2.48 and 3 at 2.53 Å) and 5 Sr (2 at 3.06, 2 at 3.18 and 1 at 3.30 Å)", "Cu1": "3 Rh at 2.53 Å, 2 Cu at 2.75 Å and 6 Sr (1 at 2.95, 3 at 3.30 to 3.32 and 2 at 3.76 Å)", "Cu2": "2 Cu at 2.50 and 2.51 Å (123° apart) and 7 Sr at 3.07 to 3.43 Å", "Cu3": "1 Rh at 2.48 Å, 1 Cu at 2.51 Å (Rh–Cu–Cu 121°) and 7 Sr at 3.08 to 3.42 Å"}, "lowest_mixture_of_other_formulas": [{"formula": "Sr2RhCu", "space_group": "R3m", "share_of_atoms": 0.571, "formation_energy_eV_per_atom": -0.218, "structure_is_from": "OQMD"}, {"formula": "SrCu3", "space_group": "R-3m", "share_of_atoms": 0.286, "formation_energy_eV_per_atom": -0.062, "structure_is_from": "OQMD"}, {"formula": "SrCu", "space_group": "P6_3/mmc", "share_of_atoms": 0.143, "formation_energy_eV_per_atom": -0.076, "structure_is_from": "the Materials Project"}], "energy_above_that_mixture_meV_per_atom": 69}, "structure": {"cell": {"a": 11.254, "b": 4.291, "c": 15.266, "beta": 108.16}, "sites": [["Sr", "4i", 0.0206, 0, 0.3889], ["Sr", "4i", 0.1076, 0, 0.9208], ["Sr", "4i", 0.2467, 0, 0.2388], ["Rh", "4i", 0.2779, 0, 0.625], ["Cu", "4i", 0.2955, 0, 0.4638], ["Cu", "4i", 0.4143, 0, 0.9244], ["Cu", "4i", 0.4537, 0, 0.7715]], "relaxed_in": "r²SCAN", "before_relaxation": {"source": "a calculated one from the Alexandria database", "space_group": "C2/m", "cell": {"a": 11.278, "b": 4.307, "c": 15.431, "beta": 107.76}, "sites": [["Sr", "4i", 0.0193, 0, 0.3881], ["Sr", "4i", 0.1081, 0, 0.9213], ["Sr", "4i", 0.2453, 0, 0.2378], ["Rh", "4i", 0.2789, 0, 0.6259], ["Cu", "4i", 0.2981, 0, 0.464], ["Cu", "4i", 0.4111, 0, 0.9244], ["Cu", "4i", 0.4581, 0, 0.7719]]}}, "notes_on_the_results": {"notes": ["No lower state came from starting with parallel spins."]}, "run_times": {"relaxation_and_ground_state": ["The learned potential PET-MAD, first guess at the structure, which DFT may not use (14 atoms): 13 s on 4 vCPUs (Intel Xeon).", "r²SCAN single point (14 atoms, 36 k-points, spin-polarised): 47 s on 4 vCPUs (Intel Xeon).", "r²SCAN single point, 4 runs (14 atoms): from 8 s (120 k-points, light settings) to 17 s (288 k-points) on 16 vCPUs, summing to 55 s.", "r²SCAN relaxation, 2 runs (14 atoms): 18 s (120 k-points, 5 steps) and 25 s (288 k-points, 4 steps) on 16 vCPUs (AMD EPYC).", "r²SCAN single point with band energies (14 atoms, 144 k-points, bands at 215 k-points): 27 s on 16 vCPUs (AMD EPYC).", "Together these used 37 vCPU-minutes."]}}